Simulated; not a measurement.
{"formula": "MgMoO4", "space_group": "C2/m", "property": "relaxed structure and ground state", "method": {"name": "optB86b-vdW", "program": "VASP 6.6.1", "in_general": "The crystal is relaxed with density functional theory in VASP, a plane-wave PAW code, using optB86b-vdW, a nonlocal van der Waals functional, with spin. DFT starts from a learned potential's guess (PET-MAD or PET-OMat) where that lies near the starting structure, and from the starting structure too where the guess goes far. A few collinear magnetic orders are tried wherever a moment survives, and the relaxation keeps the starting symmetry unless such an order lowers it. All this is at 0 K, for perfectly ordered crystals, without zero-point energy, spin–orbit coupling or a Hubbard U. VASP gives the energies, forces and stresses, and our own optimiser moves the atoms and the cell, with the stress corrected for the finite cutoff."}, "structure": {"cell": {"a": 10.325, "b": 9.318, "c": 7.067, "beta": 107.01}, "sites": [["Mg", "4g", 0, 0.1791, 0], ["Mg", "4i", 0.2014, 0, 0.3577], ["Mo", "4h", 0, 0.2495, 0.5], ["Mo", "4i", 0.2699, 0, 0.9048], ["O", "4i", 0.1403, 0, 0.0388], ["O", "4i", 0.1996, 0, 0.645], ["O", "8j", 0.0421, 0.1525, 0.3037], ["O", "8j", 0.1344, 0.3437, 0.028], ["O", "8j", 0.142, 0.3554, 0.6093]], "relaxed_in": "optB86b-vdW", "starting_structure": "a measured one from the Crystallography Open Database", "before_relaxation": {"space_group": "C2/m", "cell": {"a": 10.157, "b": 9.246, "c": 7.03, "beta": 105.9}, "sites": [["Mg", "4g", 0, 0.1766, 0], ["Mg", "4i", 0.1986, 0, 0.3593], ["Mo", "4h", 0, 0.2534, 0.5], ["Mo", "4i", 0.2712, 0, 0.9047], ["O", "4i", 0.1393, 0, 0.0383], ["O", "4i", 0.2003, 0, 0.6318], ["O", "8j", 0.0387, 0.1513, 0.3036], ["O", "8j", 0.1309, 0.3482, 0.0225], ["O", "8j", 0.1342, 0.3573, 0.6113]]}}, "values": {"volume_Å3_per_atom": 13.55, "density_g_per_cm3": 3.76, "formation_energy_eV_per_atom": -2.449, "band_gap_eV": 3.66, "least_direct_gap_eV": 3.68, "magnetic_order": "none"}, "measured": ["Measured at 293 K: a = 10.157 Å, b = 9.246 Å, c = 7.030 Å and β = 105.90° (Gemmi et al., Journal of Applied Crystallography, 2015; COD 2300504). The relaxed volume is 2.4% larger. In the measured cell, the relaxed fractional coordinates put every atom within 0.10 Å of its measured place."], "notes_on_the_results": {"notes": ["Relaxed MgMoO₄: space group C2/m, 24 atoms in the primitive cell, 13.55 Å³ per atom, 3.76 g/cm³", "Neighbours: Mg1 and Mg2 have 6 O at 2.04 to 2.17 Å [MgO₆ octahedron, angles 80 to 99°]. Mo1 and Mo2 have 4 O at 1.75 to 1.85 Å [MoO₄ tetrahedron, angles 105 to 120°]. O1 has 1 Mo at 1.85 Å and 3 Mg (1 at 2.16 and 2 at 2.17 Å). O2, O4 and O5 have 1 Mo at 1.75 to 1.77 Å and 1 Mg at 2.04 to 2.07 Å. O3 has 1 Mo at 1.81 Å and 2 Mg at 2.08 and 2.12 Å. The shortest Mg–Mg distance is 3.23 Å and Mg–Mo 3.46 Å.", "Formation energy: −2.449 eV per atom, from hcp Mg (space group P6_3/mmc), bcc Mo (space group Im-3m) and O₂ molecules.", "Magnetism: no moments survive from a start with parallel spins.", "Band gap (optB86b-vdW): 3.66 eV, indirect, from the zone-boundary point k = (1, 0, 0) to Γ. The least direct gap is 3.68 eV, at Γ. Here k is in the reciprocal axes of the conventional cell."]}, "run_times": {"this_calculation": ["VASP, optB86b-vdW single point, 2 runs (24 atoms): 1.9 min (18 k-points, spin-polarised, light settings) and 2.1 min (75 k-points) on 32 vCPUs (AMD EPYC).", "The learned potential PET-OMat, finite-difference Hessian to precondition DFT's relaxation (24 atoms): 13 s on 4 vCPUs (AMD EPYC).", "VASP, optB86b-vdW relaxation (24 atoms, 18 k-points, 5 steps): 4.2 min on 32 vCPUs (AMD EPYC).", "VASP, optB86b-vdW single point with band energies (24 atoms, 36 k-points, bands at 131 k-points): 6.7 min on 32 vCPUs (Intel Xeon).", "Together these used 7.9 vCPU-hours."]}}